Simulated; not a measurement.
{"formula": "HfSnS4", "space_group": "C2/m", "property": "effective masses", "method": {"name": "r²SCAN+rVV10 without spin–orbit coupling or phonons, as the bare bands' conductivity masses, averaged over each edge's carriers at 300 K", "program": "The DFT code and BoltzTraP2 26.3.1"}, "notes": ["The layers lie in the bc plane.", "A carrier's mass is the harmonic mean over directions.", "The distance to the next band is the least at one k-point, among the states within 0.1 eV of the edge.", "Spin–orbit coupling on its heavy atoms can change the masses markedly.", "Coordinates of k are in the reciprocal axes of the conventional cell."], "caution": "Some of these results are doubtful; see the notes after them.", "values": {"electron_mass_mₑ": 0.44, "electron_masses_by_direction_mₑ": {"along c": 0.24, "along b": 0.45, "normal to the bc plane": 2.8}, "electron_mass_within_layers_mₑ": 0.31, "electron_density_of_states_mass_mₑ": 0.96, "effective_density_of_conduction_states_at_300_K_per_cm3": 2.3e+19, "conduction_bottom_at": "near k = (1, 0.47, −0.5)", "distance_to_the_next_conduction_band_eV": 2.0, "hole_mass_mₑ": 0.87, "hole_masses_by_direction_mₑ": {"at 10° from the normal to the bc plane": 0.35, "along b": 2.6, "at 10° from c": 4.4}, "hole_mass_within_layers_mₑ": 2.9, "hole_density_of_states_mass_mₑ": 2.5, "effective_density_of_valence_states_at_300_K_per_cm3": 9.8e+19, "valence_top_at": "Γ", "distance_to_the_next_valence_band_eV": 0.13}, "structure": {"cell": {"a": 13.392, "b": 3.637, "c": 6.375, "beta": 117.42}, "sites": [["Hf", "2a", 0, 0, 0], ["Sn", "2d", 0, 0.5, 0.5], ["S", "4i", 0.1224, 0, 0.4545], ["S", "4i", 0.3781, 0, 0.0427]], "relaxed_in": "r²SCAN+rVV10", "starting_structure": "a calculated one from the Alexandria database"}, "ground_state": {"method": "r²SCAN+rVV10", "program": "dft", "energy_above_hull_meV_per_atom": 61, "magnetic_order": "none"}, "notes_on_the_results": {"notes": ["The gap of these bands, 0.38 eV, is well under HSE06's with spin–orbit coupling, 0.88, so a light band's mass is probably too light.", "The remaining notes are on the crystal's structure and ground state.", "In r²SCAN+rVV10, a gap as narrow as this crystal's is often half the real one, or less."], "on_the_method": {"known_error": "These bands' gap is far from HSE06's, which our tests don't cover, and a light band's mass can then be off by a factor of two or more."}}, "run_times": {"this_property": ["r²SCAN+rVV10 single point with band energies, 2 runs (6 atoms, 200 k-points): 11 s (bands at 2 k-points) and 18 s (bands at 112 k-points) on 4 vCPUs.", "r²SCAN+rVV10 single point with band energies, 4 runs (6 atoms, 200 k-points): from 7 s to 10 s (both of those: bands at 320 k-points) on 16 vCPUs (AMD EPYC), summing to 34 s.", "BoltzTraP2, band interpolation and Boltzmann transport (6 atoms, 4 bands, 617 irreducible k-points): 6 s on 4 vCPUs (AMD EPYC).", "Together these used 11 vCPU-minutes."]}}